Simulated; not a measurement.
{"formula": "Ge3N4", "space_group": "Fd-3m", "property": "the elastic constants, and the bulk, shear and Young's moduli", "method": {"name": "small strains, starting from the crystal as relaxed in r²SCAN", "program": "VASP 6.6.1", "run_in": "r²SCAN", "as_run": ["VASP strained the relaxed crystal, in r²SCAN."], "in_general": "The cell is strained slightly along each independent direction, its atoms are relaxed, and the elastic constants are read from the stresses, in the ground state's own method and magnetic order. The moduli are Hill's means for a dense polycrystal at 0 K. They say how a perfect crystal gives at first, and nothing of when it yields or breaks. Our DFT code, VASP or ABINIT gives the forces and stresses, and our own scripts fit the constants to them. Outside our DFT code they also relax the atoms, and they correct VASP's stress for its cutoff."}, "notes": ["VASP strained the relaxed crystal, in r²SCAN."], "values": {"bulk_modulus_in_GPa": 243, "shear_modulus_in_GPa": 179, "Young's_modulus_in_GPa": 432}, "structure": {"origin_choice": 2, "cell": {"a": 8.232}, "sites": [["Ge", "8a", 0.125, 0.125, 0.125], ["Ge", "16d", 0.5, 0.5, 0.5], ["N", "32e", 0.2582, 0.2582, 0.2582]], "relaxed_in": "r²SCAN", "starting_structure": "a calculated one from the Materials Project"}, "notes_on_the_results": {"notes": ["Elastic constants in GPa (atoms relaxed under strains of about 1%): C₁₁ = 398, C₁₂ = 166, C₄₄ = 240.", "A polycrystal, by Hill's mean: bulk modulus 243 GPa, shear modulus 179 GPa, Young's modulus 432 GPa, Poisson's ratio 0.20."]}, "run_times": {"this_calculation": ["The learned potential PET-OMat, finite-difference Hessian to precondition DFT's relaxation, 2 runs (14 atoms): 8 to 9 s each on 4 vCPUs (AMD EPYC).", "VASP, r²SCAN relaxation in a fixed cell for the elastic constants, 2 runs (14 atoms, 5×5×5 k-mesh, 3 steps): 4.0 to 4.9 min each on 16 vCPUs (AMD EPYC).", "Together these used 2.4 vCPU-hours."]}}